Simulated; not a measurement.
{"formula": "PtRhSbO6", "space_group": "P-31c", "property": "Bader charges", "method": {"name": "r²SCAN, with Bader's analysis of the density", "program": "our DFT code", "known_error": "In our tests on over 100 crystals, our DFT code's and VASP's mean charges of an element differed by 0.01 e in the median, and by about 0.3 e at most, in perchlorates, where our DFT code's match a calculation with all the electrons."}, "notes": ["A Bader charge is not an oxidation state: in a salt it's usually smaller, and in an alloy it also counts how the atoms share the space.", "Our own script averages the atoms' charges, and gives any maximum of the density on a bond between two like atoms of a non-metal or metalloid to those atoms.", "The values leave out spin–orbit coupling."], "caution": "The crystal's structure or ground state is in some doubt; see the notes after the results.", "values": {"mean_charges_e": {"Pt": 1.64, "Rh": 1.51, "Sb": 3.04, "O": -1.03}, "mean_basin_volumes_Å3": {"Pt": 12.2, "Rh": 12.3, "Sb": 8.9, "O": 10.8}}, "structure": {"cell": {"a": 5.143, "c": 8.589}, "sites": [["Pt", "2c", "1/3", "2/3", 0.25], ["Rh", "2b", 0, 0, 0], ["Sb", "2d", "2/3", "1/3", 0.25], ["O", "12i", 0.0029, 0.3452, 0.6256]], "relaxed_in": "r²SCAN", "starting_structure": "a calculated one from the Alexandria database"}, "ground_state": {"method": "r²SCAN", "program": "our DFT code", "energy_above_hull_meV_per_atom": 89, "magnetic_order": "none"}, "notes_on_the_results": {"notes": ["The remaining notes are on the crystal's structure and ground state.", "In our tests on compounds of Rh, Ir, Pd, Pt or Au with oxygen or a halogen, so narrow a gap in r²SCAN was typically 45 to 65% narrower than HSE06's, which may itself be too wide."]}, "run_times": {"this_property": ["Our DFT code, r²SCAN single point with Bader charges (18 atoms, 245 k-points): 19 s on 4 vCPUs (AMD EPYC)."]}}